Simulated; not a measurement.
{"material": "amorphous Zn₅₆Mg₂₀Sn₁₆Ga₈ oxide", "family": "amorphous oxide semiconductors", "design": {"base": "Zn", "second": "Sn", "second_percent": 16, "third": "Mg", "third_percent": 20, "fourth": "Ga", "fourth_percent": 8}, "nominal_atomic_percent": {"Ga": 3.64, "Mg": 9.09, "O": 54.55, "Sn": 7.27, "Zn": 25.45}, "method": "One cell of this glass, which learned potentials quenched from the melt and DFT then relaxed. One cell's values scatter about the glass's. Springs kept the hot anions from pairing. So fast a quench leaves more disorder than a real glass has, and the composition may really crystallise or unmix. VASP then calculated the cells in r²SCAN+rVV10 at one k-point, without spin. A cell counts as relaxed if no force is over 0.15 eV/Å. A learned potential proposes how the ions follow a strain or a field, and directions in which it slides are pinned. That can leave one cell's modulus a fifth too high. The moduli are Voigt's averages, an upper bound. Neighbours are counted within 1.32 times the cation's usual distance to its three nearest anions, and their means are over the cations. The mean bond length averages each kind of bond's median. The formation energy is from the elements' crystals and molecules, whose runs had their own cutoff and k-meshes, with no correction. The electrons' responses are plain r²SCAN's. ε∞ is from our DFT code, by perturbation theory on a 3×3×3 mesh, with the cells as VASP had relaxed them. The ions' part of κ is VASP's, with Born charges from a finite field at one k-point. The spectrum is VASP's, of independent electrons on a 3×3×3 mesh, with the empty bands raised by HSE06's shift. Tauc's line is fitted where α is 30,000 to 200,000 per cm, and no gap is given where it ends well below the cells' lowest transitions. The index is at 633 nm, from our DFT code's ε∞, with that spectrum's dispersion.", "check_against_measurements": {"summary": "Against measurements on dense films and bulk glasses of oxides and oxynitrides, this method's mean error, and its root-mean-square error in a change, were: density 1% low and 5% (45 cases); Young's modulus 18% low and 21% (29 cases); index 1% high and 3% (34 cases); dielectric constant κ 3% low and 37% (76 cases); Tauc gap 13% low and 23% (31 cases, and 1 with no value). Over amorphous materials of all sorts, they were 1% high and 2% for 50 bond lengths, and 1% high and 13% for 53 coordination numbers. No formation energy or thermal conductivity was compared. Those cases had ε∞ from VASP's finite field at one k-point, so the index and κ with our DFT code's ε∞ haven't been compared with measurements.", "properties": {"density": {"bar": "met", "least_change_taken_as_resolved": "12%"}, "Young's modulus": {"bar": "missed, with an error in a change of 21% (23% among films), against a bar of 11% and 64% for predicting no change", "least_change_taken_as_resolved": "26%"}, "refractive index": {"bar": "missed, with an error in a change of 4.1% among films, against a bar of 3.5% and 19% for predicting no change", "least_change_taken_as_resolved": "7%"}, "dielectric constant κ": {"bar": "missed, with an error in a change of 37% (45% among films), against a bar of 15% and 90% for predicting no change", "least_change_taken_as_resolved": "57%"}, "mean bond length": {"bar": "missed, with an error in a change of 2.7% among films, against a bar of 2% and 22% for predicting no change", "least_change_taken_as_resolved": "4%"}, "mean coordination number": {"bar": "missed, with an error in a change of 13% (15% among films), against a bar of 10% and 69% for predicting no change", "least_change_taken_as_resolved": "17%"}}}, "atoms_in_the_cell": {"Ga": 4, "Mg": 9, "O": 54, "Sn": 7, "Zn": 25}, "density_g_per_cm3": 5.224, "youngs_modulus_gpa": 108.713, "mean_coordination": 4.533, "mean_bond_length_angstrom": 1.999, "formation_energy_ev_per_atom": -1.868, "static_dielectric_constant": 11.875, "refractive_index": 2.004, "bulk_modulus_gpa": 99.411, "shear_modulus_gpa": 41.25, "electronic_dielectric_constant": 3.837, "hse06_gap_between_levels_at_gamma_ev": 2.801, "failures": [], "structure_from_the_learned_potential": {"cubic_cell_side_angstrom": 10.735, "positions_angstrom": {"Ga": [[10.452, 3.096, 3.196], [4.805, 0.8, 5.307], [8.888, 4.028, 7.634], [3.995, 8.526, 3.417]], "Mg": [[6.747, 2.941, 5.307], [7.974, 4.491, 3.059], [4.425, 0.776, 2.025], [7.298, 5.1, 10.404], [0.072, 8.304, 0.43], [4.596, 2.455, 10.465], [7.704, 1.903, 1.67], [1.695, 3.889, 8.269], [3.034, 9.332, 6.229]], "O": [[3.992, 1.472, 3.78], [2.445, 7.63, 3.856], [4.287, 7.775, 6.746], [6.625, 0.812, 5.531], [5.724, 1.698, 8.939], [10.161, 4.697, 4.139], [3.994, 4.653, 3.762], [2.501, 5.522, 9.208], [3.4, 2.934, 8.534], [1.914, 2.207, 5.758], [7.535, 2.426, 3.6], [10.014, 1.776, 4.463], [4.028, 0.187, 6.944], [8.648, 1.536, 10.573], [0.606, 10.09, 10.465], [6.578, 9.236, 8.459], [1.019, 0.578, 7.86], [1.846, 7.564, 0.064], [4.51, 9.67, 4.794], [7.262, 7.715, 6.35], [8.43, 6.718, 3.161], [9.25, 3.436, 1.824], [8.544, 3.952, 9.445], [3.622, 4.004, 0.85], [1.428, 10.343, 4.979], [10.5, 8.306, 2.518], [7.794, 9.345, 4.178], [1.844, 8.347, 7.58], [3.889, 9.747, 9.814], [6.637, 8.274, 1.232], [3.945, 9.614, 1.969], [7.379, 6.667, 9.174], [5.567, 4.32, 9.69], [5.374, 7.286, 3.865], [6.658, 4.887, 1.579], [0.864, 3.68, 10.247], [9.165, 0.102, 6.192], [7.015, 4.848, 4.764], [8.971, 8.986, 0.433], [8.663, 0.161, 2.319], [2.027, 4.937, 6.477], [10.497, 3.157, 7.192], [5.756, 2.074, 1.344], [7.338, 3.116, 7.237], [10.042, 6.459, 10.338], [3.175, 1.38, 0.598], [5.276, 5.381, 7.057], [4.703, 7.234, 9.531], [1.128, 5.444, 1.956], [9.368, 5.671, 6.886], [9.503, 8.714, 8.345], [4.826, 2.822, 5.957], [4.207, 6.667, 1.389], [1.276, 2.359, 2.665]], "Sn": [[0.134, 1.236, 6.212], [5.272, 3.472, 7.808], [5.897, 7.241, 7.844], [8.383, 8.727, 2.365], [1.07, 5.7, 10.699], [4.139, 5.549, 10.447], [8.26, 0.618, 4.342]], "Zn": [[3.137, 3.639, 5.2], [6.174, 8.699, 5.053], [2.76, 6.599, 7.008], [6.122, 6.616, 2.203], [7.512, 8.488, 10.06], [8.195, 9.427, 7.151], [5.077, 3.698, 2.289], [9.805, 3.171, 10.713], [4.72, 8.572, 0.528], [7.566, 2.058, 9.129], [2.1, 1.182, 3.974], [2.742, 1.434, 7.526], [2.381, 10.58, 10.702], [2.845, 8.174, 9.227], [0.457, 9.54, 8.397], [2.013, 2.868, 0.994], [5.245, 5.64, 5.013], [8.155, 6.305, 5.292], [10.364, 6.289, 2.893], [9.313, 6.833, 8.533], [0.218, 4.746, 5.873], [9.674, 0.073, 0.365], [5.144, 10.564, 8.531], [1.004, 8.961, 3.777], [2.863, 5.964, 2.762]]}}, "structure_relaxed_by_dft": {"cubic_cell_side_angstrom": 10.675, "positions_angstrom": {"Ga": [[10.389, 3.079, 3.15], [4.753, 0.837, 5.285], [8.855, 4.019, 7.571], [3.905, 8.47, 3.374]], "Mg": [[6.702, 2.939, 5.262], [7.924, 4.468, 3.024], [4.413, 0.773, 2.008], [7.28, 5.069, 10.354], [0.066, 8.238, 0.442], [4.579, 2.435, 10.396], [7.681, 1.885, 1.634], [1.687, 3.867, 8.189], [3.007, 9.29, 6.183]], "O": [[3.978, 1.522, 3.729], [2.373, 7.562, 3.879], [4.279, 7.759, 6.674], [6.582, 0.809, 5.504], [5.705, 1.68, 8.878], [10.077, 4.685, 4.093], [3.967, 4.627, 3.739], [2.494, 5.497, 9.131], [3.389, 2.93, 8.505], [1.93, 2.174, 5.736], [7.487, 2.415, 3.562], [9.955, 1.793, 4.449], [3.993, 0.179, 6.911], [8.612, 1.491, 10.492], [0.647, 10.017, 10.479], [6.552, 9.189, 8.402], [0.975, 0.61, 7.871], [1.838, 7.514, 0.074], [4.435, 9.66, 4.711], [7.224, 7.689, 6.303], [8.348, 6.687, 3.126], [9.181, 3.42, 1.781], [8.504, 3.925, 9.38], [3.596, 3.972, 0.85], [1.404, 10.297, 4.987], [10.427, 8.254, 2.526], [7.711, 9.314, 4.148], [1.829, 8.308, 7.533], [3.894, 9.676, 9.776], [6.576, 8.275, 1.247], [3.777, 9.576, 1.912], [7.348, 6.629, 9.124], [5.557, 4.283, 9.641], [5.309, 7.27, 3.846], [6.603, 4.855, 1.559], [0.867, 3.642, 10.143], [9.129, 0.099, 6.158], [6.963, 4.83, 4.719], [8.926, 8.934, 0.445], [8.663, 0.171, 2.315], [2.029, 4.921, 6.411], [10.467, 3.159, 7.138], [5.748, 2.033, 1.321], [7.312, 3.087, 7.172], [9.978, 6.411, 10.294], [3.183, 1.347, 0.578], [5.244, 5.354, 7.019], [4.678, 7.184, 9.463], [1.109, 5.383, 1.938], [9.33, 5.671, 6.82], [9.452, 8.688, 8.341], [4.802, 2.809, 5.918], [4.179, 6.648, 1.39], [1.246, 2.299, 2.6]], "Sn": [[0.156, 1.227, 6.178], [5.255, 3.446, 7.767], [5.871, 7.203, 7.794], [8.322, 8.69, 2.356], [1.072, 5.646, 10.627], [4.131, 5.51, 10.394], [8.219, 0.627, 4.328]], "Zn": [[3.114, 3.614, 5.162], [6.088, 8.684, 5.047], [2.742, 6.582, 6.951], [6.098, 6.58, 2.216], [7.508, 8.464, 9.979], [8.164, 9.382, 7.107], [5.041, 3.641, 2.295], [9.767, 3.12, 10.621], [4.726, 8.515, 0.511], [7.558, 2.016, 9.032], [2.094, 1.177, 3.929], [2.72, 1.386, 7.595], [2.443, 10.344, 0.235], [2.838, 8.127, 9.172], [0.476, 9.511, 8.429], [1.999, 2.799, 0.929], [5.19, 5.625, 4.992], [8.102, 6.297, 5.23], [10.301, 6.257, 2.863], [9.277, 6.8, 8.479], [0.225, 4.742, 5.809], [9.681, 0.085, 0.433], [5.117, 10.503, 8.492], [0.947, 8.915, 3.808], [2.827, 5.913, 2.751]]}}, "run_times": ["r²SCAN response to a field in our DFT code, 4 runs (97 to 101 atoms): 25 to 33 s each on one H100."]}